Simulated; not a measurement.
{"formula": "Sn", "space_group": "Fd-3m", "property": "the thermal expansion, the Grüneisen parameter, and the volume and bulk modulus when warm", "method": {"name": "quasi-harmonic phonons, starting from the crystal as relaxed in r²SCAN", "program": "The DFT code; the learned potential PET-OMAD; the learned potential PET-MAD; the learned potential PET-OMat", "settings": {"functional": "r2SCAN", "axes": false}, "run_in": "r²SCAN", "by_quantity": ["bulk modulus: r²SCAN, Reuss's bound at 300 K", "Grüneisen parameter, linear thermal expansion: r²SCAN, quasi-harmonic to first order, at 300 K", "heat capacity: r²SCAN, quasi-harmonic to first order, at constant pressure, with the electrons' part, if any, at 300 K", "mean linear thermal expansion: r²SCAN, quasi-harmonic to first order"], "in_general": "Phonons at a few wavevectors are calculated with the crystal pulled and pushed, after relaxing it in the chosen functional. Grüneisen's relation gives the expansion, at the volume of 0 K. Further anharmonicity and magnetic disorder are left out. For 50 simple crystals at 300 K, PBEsol and r²SCAN were typically 5–10% off measurement, and one time in ten a quarter off (Adachi, 2009; Corruccini and Gniewek, 1961; others). The DFT code gives the forces and stresses. Our own scripts take the compliance and the phonons by finite differences, and sum over the modes. Learned potentials, on structures that they relaxed, usually guide the choice of wavevectors and swelling.", "caveats": ["Learned potentials only chose its wavevectors and screened its stability.", "This first-order formula was chosen here over the full quasi-harmonic one because it matched measured expansions better, and this crystal may have been among those compared."]}, "structure": {"origin_choice": 2, "cell": {"a": 6.566}, "sites": [["Sn", "8a", 0.125, 0.125, 0.125]], "relaxed_in": "r²SCAN", "starting_structure": "a measured one from the Crystallography Open Database"}, "values": {"mean_linear_thermal_expansion_at_300_K_by_r²SCAN_in_10⁻⁶/K": 6.3, "mean_linear_thermal_expansion_from_300_to_1000_K_by_r²SCAN_in_10⁻⁶/K": 6.6, "mean_Grüneisen_parameter_at_300_K_by_r²SCAN": 0.7, "thermal_pressure_coefficient_at_300_K_by_r²SCAN_in_MPa/K": 0.79, "Reuss_bulk_modulus_at_300_K_by_r²SCAN_in_GPa": "41.6 (and 42.8 at 0 K without vibrations)", "heat_capacity_at_constant_pressure_at_300_K_by_r²SCAN_in_J/(K·mol_of_atoms)": 24.2, "volume_at_300_K_with_vibrations_by_r²SCAN_in_Å³_per_atom": "35.62 (and 35.39 without them)", "mean_linear_thermal_expansion_at_300_K_in_the_full_quasi-harmonic_approximation_by_r²SCAN_in_10⁻⁶/K": 6.5, "share_of_the_positive_part_of_the_expansion_at_300_K_that_modes_with_a_negative_Grüneisen_parameter_cancel_by_r²SCAN_in_%": 23}, "notes_on_the_results": {"notes": ["Thermal expansion, quasi-harmonic to first order, in the DFT code with r²SCAN. The phonons are frozen waves at 6 special wavevectors, in supercells of up to 12 atoms, with the crystal pulled and pushed by up to 0.8%. The wavevectors were chosen by the learned potentials PET-OMAD and PET-MAD, which give 4.5 and 4.3 × 10⁻⁶/K for the mean coefficient, on structures that the potentials relaxed and DFT didn't. In our tests such a set typically missed a denser one's mean coefficient by 1%, and one time in ten by 4%.", "At 300 K the mean linear coefficient is 6.3 × 10⁻⁶/K. The mean coefficient is 3.8 at 100 K, 5.8 at 200 K, 6.5 at 400 K, 6.6 at 500 K, 6.7 at 700 K, 6.8 at 1000 K and 6.9 at 1300 K, and averages 6.6 from 300 to 1000 K. The modes and the stiffness are kept as at 0 K, so a real crystal's coefficient usually rises further when hot.", "At 300 K the coefficient is the mean Grüneisen parameter, 0.70, times the heat capacity, 1.13 J/(K cm³), over three times the bulk modulus, 42.3 GPa by Reuss's bound, all at the volume that zero-point motion gives at 0 K. The first two multiply to the thermal pressure coefficient, by which the pressure rises at fixed volume: 0.79 MPa/K. The full quasi-harmonic approximation, which lets the crystal soften as it swells and here, as a simplification, takes each frequency as a straight line in the strain, gives 6.5 × 10⁻⁶/K, which is no surer.", "The lowest third of the modes, at 47 cm⁻¹ on average, have a Grüneisen parameter of −0.54, and add −1.7 × 10⁻⁶/K to the mean coefficient. For the middle third (134 cm⁻¹) those are 1.24 and 3.7, and for the highest (181 cm⁻¹) 1.45 and 4.2. In our test, a finer set of wavevectors typically moved such a parameter by under 0.1, but by up to 0.4, and a frequency by up to 6%. The electrons add 0.1 × 10⁻⁶/K to the mean coefficient.", "Modes with a negative Grüneisen parameter, which stiffen as the crystal swells, take 1.9 × 10⁻⁶/K from the mean coefficient, which is 23% of what the rest adds. They lie at 43 cm⁻¹ on average.", "Zero-point motion changes the static crystal's volume by +0.27%, and warming to 300 K by a further +0.36%, which makes 35.62 Å³ per atom. That takes the bulk modulus from the static crystal's 42.8 GPa to 41.6. The heat capacity at 300 K is 24.1 J/(K·mol of atoms) at constant volume, and 24.2 at constant pressure.", "The calculated modes' frequencies follow, in cm⁻¹ at the volume of 0 K, with each one's Grüneisen parameter under an even pressure in brackets. At q = (1/6, 1/6, 1/6), which stands for 7.4% of the zone: 2 × 24 (−0.20), 56 (1.34), 183 (1.32), 2 × 186 (1.31). At L, which stands for 3.7% of the zone: 2 × 34 (−1.92), 133 (0.78), 156 (1.76), 2 × 184 (1.40). At q = (1/2, 1/6, 1/6), which stands for 22.2% of the zone: 39 (−0.81), 48 (0.11), 90 (1.21), 172 (1.36), 180 (1.42), 183 (1.34). At q = (1/2, 1/2, 1/6), which stands for 22.2% of the zone: 41 (−0.86), 54 (−0.05), 109 (1.03), 157 (1.50), 181 (1.40), 184 (1.46). At q = (5/6, 1/6, 1/6), which stands for 22.2% of the zone: 43 (−1.76), 55 (−0.57), 126 (1.26), 155 (1.30), 178 (1.55), 180 (1.54). At q = (5/6, 1/2, 1/6), which stands for 22.2% of the zone: 52 (−0.50), 62 (−0.16), 120 (1.15), 144 (1.50), 179 (1.51), 181 (1.56). Here q is in the reciprocal axes of the conventional cell.", "In DFT the crystal is stable at the wavevectors that were calculated, near the volume that zero-point motion gives it, and hasn't been tested elsewhere. The electrons are smeared by 0.25 eV, which can hide an instability that comes from states near the Fermi level. The crystal is stable throughout the zone in the learned potentials PET-OMAD, PET-MAD and PET-OMat, on structures that the potentials relaxed and DFT didn't. Left out are defects, melting and other changes of phase, and any anharmonicity beyond the modes' shift with strain."], "on_the_method": {"caveats": ["The wavevectors were chosen by the learned potentials PET-OMAD and PET-MAD, which give 4.5 and 4.3 × 10⁻⁶/K for the mean coefficient, on structures that the potentials relaxed and DFT didn't. In our tests such a set typically missed a denser one's mean coefficient by 1%, and one time in ten by 4%.", "For the middle third (134 cm⁻¹) those are 1.24 and 3.7, and for the highest (181 cm⁻¹) 1.45 and 4.2. In our test, a finer set of wavevectors typically moved such a parameter by under 0.1, but by up to 0.4, and a frequency by up to 6%."]}}, "run_times": {"this_calculation": ["The learned potential PET-OMAD, relaxation, and quasi-harmonic phonons in supercells (2-atom unit cell): 25 s on 4 vCPUs (AMD EPYC).", "The learned potential PET-MAD, relaxation, and quasi-harmonic phonons in supercells (2-atom unit cell): 33 s on 4 vCPUs (AMD EPYC).", "The learned potential PET-OMat, relaxation, and quasi-harmonic phonons in supercells (2-atom unit cell): 25 s on 4 vCPUs (AMD EPYC).", "r²SCAN single point, 8 runs: from 5 s (2 atoms, 15×15×15 k-mesh) to 28 s (4 atoms, 196 k-points) on 4 vCPUs (Intel Xeon), summing to 87 s.", "r²SCAN single point, 18 runs (12 atoms): from 16 s (64 k-points, 532 eV cutoff) to 62 s (72 k-points) on 16 vCPUs (Intel Xeon), summing to 9.1 min.", "Together these used 2.6 vCPU-hours."]}}